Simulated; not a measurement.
{"formula": "Zr2SiSb3", "space_group": "P-4m2", "property": "orbital make-up of the electronic states", "method": {"name": "r²SCAN, with Löwdin's projections of the states", "program": "our DFT code", "known_error": "In our tests on 61 crystals, our DFT code and VASP agreed within 0.05 eV on a centre and 1 point on a share nine times in ten, but another choice of orbitals often changes a share by 10 to 60% of itself, and typically moves a centre by 0.1 eV, or by 0.3 for an early metal's d and 0.7 for a metal's p."}, "notes": ["Our DFT code projects the states on free atoms' orbitals, made orthogonal by Löwdin's method, and our own script averages over energy, so counts and shares are approximate.", "A shell's centre is the mean energy of the middle 80% of its filled states, over all its element's atoms, and its marks are the means around their 10% and 90% points. Its count includes its share of the bonds, so a formally empty shell has one too.", "Energies are from the Fermi level, and states are counted down to −17 eV. A shell may have gaps between its marks, so its centre is a mean and needn't be a level. Weight in a distant band can pull a mark far out, and the centre too.", "Densities of states are of both spins, and are converged to about 5%, except beside narrow peaks and in dips. Those at the Fermi level are averaged over about 0.1 eV, so beside a steep edge they take in its tail.", "The rest of the states lies in shells that aren't named, such as most elements' outer s, or in no orbital, as between the atoms. Most metals' empty p shells aren't projected on, so their neighbours' counts and shares take in part of that weight.", "These states are calculated without spin–orbit coupling, which would split Sb 5p."], "values": {"filled_shells": {"Zr 4d": {"electrons_per_atom": 3.2, "centre_eV": -2.33, "lower_mark_eV": -7.0, "upper_mark_eV": -0.7}, "Si 3p": {"electrons_per_atom": 2.8, "centre_eV": -3.54, "lower_mark_eV": null, "upper_mark_eV": -1.2}, "Sb 5s": {"electrons_per_atom": 1.6, "centre_eV": -9.62, "lower_mark_eV": -11.6, "upper_mark_eV": -5.8}, "Sb 5p": {"electrons_per_atom": 3.4, "centre_eV": -3.13, "lower_mark_eV": -6.7, "upper_mark_eV": -1.2}}, "states_at_the_fermi_level_per_eV_per_atom": 0.27, "mean_states_per_eV_per_atom_in_ranges_from_the_fermi_level": {"−1.5 to 0 eV": 0.48, "−0.3 to 0 eV": 0.27, "0 to 0.3 eV": 0.33, "0 to 1.5 eV": 0.31}, "shares_at_the_fermi_level_percent": {"Zr 4d": 51, "Sb 5p": 33, "Si 3p": 7, "Sb 5s": 3, "the rest": 6}, "states_at_the_fermi_level_per_eV_per_atom_of_its_element": {"Zr 4d": 0.4, "Si 3p": 0.11, "Sb 5s": 0.017, "Sb 5p": 0.17}}, "structure": {"cell": {"a": 3.912, "c": 8.7}, "sites": [["Zr", "2g", 0, 0.5, 0.2538], ["Si", "1a", 0, 0, 0], ["Sb", "1b", 0.5, 0.5, 0], ["Sb", "2g", 0, 0.5, 0.6129]], "relaxed_in": "r²SCAN", "starting_structure": "a calculated one, made by putting other elements into a structure from the Materials Project or the Crystallography Open Database and relaxing it with the learned potential PET-OMat"}, "ground_state": {"method": "r²SCAN", "program": "our DFT code", "energy_above_hull_meV_per_atom": 13, "magnetic_order": "none"}, "notes_on_the_results": {"notes": ["Part of Si 3p lies far down, among the s bands, which pull its lower mark down to −9.1 eV, so that isn't given as a value.", "Within 1.5 eV of the Fermi level the density of states, per eV and atom and averaged over about 0.1 eV, is highest (1.08) at the lower end of that range. Within 1.5 eV of the Fermi level it is lowest (0.21) at +1.00 eV."]}, "run_times": {"this_property": ["Our DFT code, r²SCAN single point with density of states (6 atoms, 324 k-points, 2,312-point k-mesh for the density of states): 51 s on 4 vCPUs (AMD EPYC)."]}}